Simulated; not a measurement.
{"formula": "Li2CuBrCl2", "space_group": "Cmc2_1", "property": "relaxed structure and formation energy", "method": {"name": "r²SCAN", "program": "dft", "known_error": "On oxides and halides in our tests, it missed measured formation enthalpies by 0.07 eV per atom and volumes by 1% on average. Its competing phases and elements may have used any of our builds. Put on one zero, their energies agreed within 0.13 meV per atom in nine of ten, but about one magnetic run in fifty ended in another state."}, "notes": ["A learned potential took the relaxation's first steps, and DFT finished it. No distortion of lower symmetry was looked for, except any that an order of spins or orbitals brings, so the crystal may be unstable against one.", "The hull is built from a list of measured and predicted phases of these elements, in the same method. Most of those were relaxed by a learned potential and then loosely by DFT, which in a few left the potential's cell as it was.", "In our tests the cohesive energies of 22 transition metals missed by 0.4 eV per atom on average, and a compound carries its elements' errors in proportion.", "The formation energy is relative to bcc Li, fcc Cu, solid Br₂ and Cl₂ molecules.", "Our list of phases has no other structure of this formula, so none was compared.", "r²SCAN binds monovalent Cu in halides too weakly against divalent Cu and the metal, by 0.3 to 0.5 eV for each Cu atom in our tests against measurement. So it makes the real CuCl, CuBr and CuI unstable, and halides with less Cu too stable.", "r²SCAN puts Cu's and Ag's filled d levels too high, so such a compound's gap is typically 1 to 2 eV too narrow, and can close."], "values": {"formation_energy_eV_per_atom": -1.467, "energy_above_hull_meV_per_atom": 40, "cohesive_energy_eV_per_atom": 3.3, "band_gap_eV": 2.81, "gap_is_direct": false, "least_direct_gap_eV": 2.83, "density_g_per_cm3": 2.97, "volume_Å3_per_atom": 21.3, "magnetic_order": "none", "dimensions_of_bonding": 3, "is_polar": true, "nearest_neighbours_Å": {"Cu–Cl": 2.33, "Li–Cl": 2.37, "Cu–Br": 2.45}, "neighbours": {"Li": "3 Cl at 2.37 Å and 1 Br at 2.53 Å [LiCl₃Br tetrahedron, angles 105 to 112°]", "Cu": "2 Cl at 2.33 Å and 2 Br at 2.45 and 2.47 Å [CuCl₂Br₂ tetrahedron, angles 105 to 114°]", "Br": "2 Cu at 2.45 and 2.47 Å and 2 Li at 2.53 Å", "Cl": "1 Cu at 2.33 Å and 3 Li at 2.37 Å"}, "shortest_distances_of_other_pairs_Å": {"Li–Cu": 3.82, "Li–Li": 3.84}, "lowest_mixture_of_other_formulas": [{"formula": "LiCl", "space_group": "Fm-3m", "share_of_atoms": 0.667, "formation_energy_eV_per_atom": -2.071, "structure_is_from": "the Materials Project"}, {"formula": "Cu3Br4", "space_group": "P-43m", "share_of_atoms": 0.292, "formation_energy_eV_per_atom": -0.432, "structure_is_from": "OQMD"}, {"formula": "Cu", "share_of_atoms": 0.042}], "energy_above_that_mixture_meV_per_atom": 40}, "structure": {"cell": {"a": 11.683, "b": 6.802, "c": 6.432}, "sites": [["Li", "8b", 0.1739, 0.1594, 0], ["Cu", "4a", 0, 0.3186, 0.48], ["Br", "4a", 0, 0.3367, 0.861], ["Cl", "8b", 0.1668, 0.165, 0.3681]], "relaxed_in": "r²SCAN", "before_relaxation": {"source": "a calculated one from the Alexandria database", "space_group": "Cmc2_1", "cell": {"a": 11.791, "b": 6.873, "c": 6.505}, "sites": [["Li", "8b", 0.174, 0.1602, 0], ["Cu", "4a", 0, 0.3177, 0.4839], ["Br", "4a", 0, 0.339, 0.8608], ["Cl", "8b", 0.1666, 0.1642, 0.3683]]}}, "notes_on_the_results": {"notes": ["Through its 1 Br and 3 Cl, Li shares corners with 7 Li (Li–Cl/Br–Li 107 to 110°) and 5 Cu. Through its 2 Br and 2 Cl, Cu shares corners with 10 Li and 2 Cu (Cu–Br–Cu 111°).", "No moments survive from a start with parallel spins.", "The band gap is indirect, from a point near k = (0, 0.62, 0) to Γ. The least direct gap lies at Γ. Here k is in the reciprocal axes of the conventional cell."]}, "run_times": {"relaxation_and_ground_state": ["The learned potential PET-MAD, first guess at the structure, which DFT may not use (12 atoms): 14 s on 4 vCPUs (Intel Xeon).", "r²SCAN single point, 2 runs (12 atoms): 20 s (36 k-points, spin-polarised) and 31 s (144 k-points) on 4 vCPUs (Intel Xeon).", "r²SCAN relaxation (12 atoms, 36 k-points, 5 steps): 21 s on 4 vCPUs (Intel Xeon).", "r²SCAN single point with band energies, 2 runs (12 atoms, 36 k-points): 20 s (bands at 19 k-points) and 24 s (bands at 57 k-points) on 4 vCPUs (Intel Xeon).", "Together these used 8.7 vCPU-minutes."]}}